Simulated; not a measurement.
{"material": "Sr in Ag", "family": "solutes and stacking faults in silver and gold", "design": {"metal": "Ag", "solute": "Sr"}, "subject": "A solute's effect on the intrinsic stacking fault of an fcc metal", "method": "The DFT code: r²SCAN with PAW at 420 eV and Gaussian smearing of 0.2 eV, extrapolated to none. Periodic stacks of six close-packed layers of four atoms, with and without an intrinsic fault, have their atoms relaxed in a fixed cell, on a mesh of 15×15×5 k-points, or 17×17×6 in Cu. A solute's volume comes from the stress in a cube of 108 atoms, which the learned potential PET-OMat relaxes first. It has 6×6×6 k-points, or 3×3×3 where a solute off centre leaves too little symmetry, which moved three solutes' volumes by 0.3 to 0.8 Å³. Solutes from Ti to Co, Nb to Ru and Ta to Os are given a starting spin. If PET-OMat finds that a rattle lowers any stack with the solute, all four start from its rattled minima. Those stacks, and the ones with spin in Ag or Au, have 11×11×4 k-points, or 13×13×5 in Cu.", "check_against_measurements": {"summary": "Six pure metals' faults were compared with the medians of electron microscopy's values (among them Cockayne 1971, Stobbs 1971, Jenkins 1972, Carter 1977, Mills 1989 and Balk 2001), and the ratio between two of them was about 30% off. Five solutes' slopes were 1.6 mJ/m² off for each at.%, against 2.7 for predicting no change: Sn in Ag (Ruff 1967), and in Cu, where ours were all steeper, Al (Carter 1977 and others), Mn (Phil. Mag. A 56, 161, 1987), Zn (Howie 1961) and Ge (J. Phys. Soc. Japan 18 Suppl. II, 118, 1963), the last two being single alloys of 8 to 10 at.% that we set against other studies' pure Cu. A sixth, Mg in Al (Kritzinger 1967), whose measured change is within its own error, was missed by 36. Those slopes took the pure metal as the zero. After tests in thicker stacks the third layer replaced it, and the same five are then 0.95 mJ/m² off, which is no fresh test. Differences between solutes were tested only within Cu, while nothing checks a solute in Au or the added volume.", "properties": {"slope of the stacking-fault energy": {"bar": "missed, with an error of 1.6 mJ/m² on five solutes in Cu and Ag, which is just at the bar and beats the 2.7 of predicting no change, though counting an imprecise measurement in Al would make both about 15, and the slope's zero has since been changed", "least_change_taken_as_resolved": "2.4 mJ/m² per at.%"}}}, "limits": "All is at 0 K. The solute takes the place of a metal atom and lies at random, so it doesn't gather at the fault, and whether it would dissolve or precipitate isn't tested. Each solute has six images of itself two bond lengths away in its layer, with their spins parallel. The third layer is the slope's zero, which leaves out whatever the solute does from afar, as by swelling the lattice. For six solutes in Cu, five of them picked since their third layer lay far from the pure metal's value, stacks of twelve layers gave slopes within 1.0 mJ/m² of these with their own farthest layer as the zero, and within 2.6 with the pure metal as the zero. All four slopes that were checked in Cu were 0.4 to 1.2 mJ/m² too negative, so the sign of a slope smaller than that is unsure. A solute with spin starts from one state in each cell, and no lower one is sought. In the DFT code, another start lowered the unrelaxed stack with the solute beside the fault by 0.04 to 0.06 eV for Ti in Ag, by 0.02 for V in Au, and by under 0.01 for six other pairs. There 0.01 eV is 0.4 mJ/m² in the slope, so the sign of Ti's in Ag is unsure.", "values": [{"property": "volume that one dissolved atom adds", "value": 18.177, "unit": "Å³"}, {"property": "stacking-fault energy of the pure metal", "value": 18.212, "unit": "mJ/m²"}, {"property": "slope of the stacking-fault energy", "value": -1.8, "unit": "mJ/m² per at.%"}], "report": "Ag is fcc here, with a = 4.105 Å and a bulk modulus of 102 GPa.\nIn the grain, Sr (in place of one Ag, 12 neighbours at 3.04 Å and the next at 4.07) changes the volume by +18.18 Å³, or +105% of one Ag atom's. The learned potential PET-OMat relaxed that cell, and r²SCAN's forces on it were too small to ask for a further step.\nAt 0 K, the intrinsic stacking fault of pure Ag costs 18.2 mJ/m². With Sr as a quarter of the first, second or third layer from the fault, it costs -0.1, 12.5 or 17.4. In so thin a stack the solute's images can shift all three alike, so the third is taken as the zero. A random solution has the first two's differences from it on both sides of the fault, so each at.% changes the fault's energy by -1.80 mJ/m².", "cells": [{"cell": "clean grain", "dft_version": "0.2.0", "k_mesh": [6, 6, 6], "energy_eV": -821225.5032094361, "stress_GPa": [[0.0319, -0.0, 0.0], [-0.0, 0.0319, -0.0], [0.0, -0.0, 0.0319]], "total_site_moment_bohr_magnetons": 0.0, "start_made_by": "the ideal lattice", "start_angstrom": {"symbols": ["Ag", "Ag", "Ag", "Ag", "Ag", "Ag", "Ag", "Ag", "Ag", "Ag", "Ag", "Ag", "Ag", "Ag", "Ag", "Ag", "Ag", "Ag", "Ag", "Ag", "Ag", "Ag", "Ag", "Ag", "Ag", "Ag", "Ag", "Ag", "Ag", "Ag", "Ag", "Ag", "Ag", "Ag", "Ag", "Ag", "Ag", "Ag", "Ag", "Ag", "Ag", "Ag", "Ag", "Ag", "Ag", "Ag", "Ag", "Ag", "Ag", "Ag", "Ag", "Ag", "Ag", "Ag", "Ag", "Ag", "Ag", "Ag", "Ag", "Ag", "Ag", "Ag", "Ag", "Ag", "Ag", "Ag", "Ag", "Ag", "Ag", "Ag", "Ag", "Ag", "Ag", "Ag", "Ag", "Ag", "Ag", "Ag", "Ag", "Ag", "Ag", "Ag", "Ag", "Ag", "Ag", "Ag", "Ag", "Ag", "Ag", "Ag", "Ag", "Ag", "Ag", "Ag", "Ag", "Ag", "Ag", "Ag", "Ag", "Ag", "Ag", "Ag", "Ag", "Ag", "Ag", "Ag", "Ag", "Ag"], "cell": [[12.3144, 0.0, 0.0], [0.0, 12.3144, 0.0], [0.0, 0.0, 12.3144]], "positions": [[0.0, 0.0, 0.0], [0.0, 2.0524, 2.0524], [2.0524, 0.0, 2.0524], [2.0524, 2.0524, 0.0], [0.0, 0.0, 4.1048], [0.0, 2.0524, 6.1572], [2.0524, 0.0, 6.1572], [2.0524, 2.0524, 4.1048], [0.0, 0.0, 8.2096], [0.0, 2.0524, 10.262], [2.0524, 0.0, 10.262], [2.0524, 2.0524, 8.2096], [0.0, 4.1048, 0.0], [0.0, 6.1572, 2.0524], [2.0524, 4.1048, 2.0524], [2.0524, 6.1572, 0.0], [0.0, 4.1048, 4.1048], [0.0, 6.1572, 6.1572], [2.0524, 4.1048, 6.1572], [2.0524, 6.1572, 4.1048], [0.0, 4.1048, 8.2096], [0.0, 6.1572, 10.262], [2.0524, 4.1048, 10.262], [2.0524, 6.1572, 8.2096], [0.0, 8.2096, 0.0], [0.0, 10.262, 2.0524], [2.0524, 8.2096, 2.0524], [2.0524, 10.262, 0.0], [0.0, 8.2096, 4.1048], [0.0, 10.262, 6.1572], [2.0524, 8.2096, 6.1572], [2.0524, 10.262, 4.1048], [0.0, 8.2096, 8.2096], [0.0, 10.262, 10.262], [2.0524, 8.2096, 10.262], [2.0524, 10.262, 8.2096], [4.1048, 0.0, 0.0], [4.1048, 2.0524, 2.0524], [6.1572, 0.0, 2.0524], [6.1572, 2.0524, 0.0], [4.1048, 0.0, 4.1048], [4.1048, 2.0524, 6.1572], [6.1572, 0.0, 6.1572], [6.1572, 2.0524, 4.1048], [4.1048, 0.0, 8.2096], [4.1048, 2.0524, 10.262], [6.1572, 0.0, 10.262], [6.1572, 2.0524, 8.2096], [4.1048, 4.1048, 0.0], [4.1048, 6.1572, 2.0524], [6.1572, 4.1048, 2.0524], [6.1572, 6.1572, 0.0], [4.1048, 4.1048, 4.1048], [4.1048, 6.1572, 6.1572], [6.1572, 4.1048, 6.1572], [6.1572, 6.1572, 4.1048], [4.1048, 4.1048, 8.2096], [4.1048, 6.1572, 10.262], [6.1572, 4.1048, 10.262], [6.1572, 6.1572, 8.2096], [4.1048, 8.2096, 0.0], [4.1048, 10.262, 2.0524], [6.1572, 8.2096, 2.0524], [6.1572, 10.262, 0.0], [4.1048, 8.2096, 4.1048], [4.1048, 10.262, 6.1572], [6.1572, 8.2096, 6.1572], [6.1572, 10.262, 4.1048], [4.1048, 8.2096, 8.2096], [4.1048, 10.262, 10.262], [6.1572, 8.2096, 10.262], [6.1572, 10.262, 8.2096], [8.2096, 0.0, 0.0], [8.2096, 2.0524, 2.0524], [10.262, 0.0, 2.0524], [10.262, 2.0524, 0.0], [8.2096, 0.0, 4.1048], [8.2096, 2.0524, 6.1572], [10.262, 0.0, 6.1572], [10.262, 2.0524, 4.1048], [8.2096, 0.0, 8.2096], [8.2096, 2.0524, 10.262], [10.262, 0.0, 10.262], [10.262, 2.0524, 8.2096], [8.2096, 4.1048, 0.0], [8.2096, 6.1572, 2.0524], [10.262, 4.1048, 2.0524], [10.262, 6.1572, 0.0], [8.2096, 4.1048, 4.1048], [8.2096, 6.1572, 6.1572], [10.262, 4.1048, 6.1572], [10.262, 6.1572, 4.1048], [8.2096, 4.1048, 8.2096], [8.2096, 6.1572, 10.262], [10.262, 4.1048, 10.262], [10.262, 6.1572, 8.2096], [8.2096, 8.2096, 0.0], [8.2096, 10.262, 2.0524], [10.262, 8.2096, 2.0524], [10.262, 10.262, 0.0], [8.2096, 8.2096, 4.1048], [8.2096, 10.262, 6.1572], [10.262, 8.2096, 6.1572], [10.262, 10.262, 4.1048], [8.2096, 8.2096, 8.2096], [8.2096, 10.262, 10.262], [10.262, 8.2096, 10.262], [10.262, 10.262, 8.2096]]}, "relaxed_by_dft_angstrom": {"symbols": ["Ag", "Ag", "Ag", "Ag", "Ag", "Ag", "Ag", "Ag", "Ag", "Ag", "Ag", "Ag", "Ag", "Ag", "Ag", "Ag", "Ag", "Ag", "Ag", "Ag", "Ag", "Ag", "Ag", "Ag", "Ag", "Ag", "Ag", "Ag", "Ag", "Ag", "Ag", "Ag", "Ag", "Ag", "Ag", "Ag", "Ag", "Ag", "Ag", "Ag", "Ag", "Ag", "Ag", "Ag", "Ag", "Ag", "Ag", "Ag", "Ag", "Ag", "Ag", "Ag", "Ag", "Ag", "Ag", "Ag", "Ag", "Ag", "Ag", "Ag", "Ag", "Ag", "Ag", "Ag", "Ag", "Ag", "Ag", "Ag", "Ag", "Ag", "Ag", "Ag", "Ag", "Ag", "Ag", "Ag", "Ag", "Ag", "Ag", "Ag", "Ag", "Ag", "Ag", "Ag", "Ag", "Ag", "Ag", "Ag", "Ag", "Ag", "Ag", "Ag", "Ag", "Ag", "Ag", "Ag", "Ag", "Ag", "Ag", "Ag", "Ag", "Ag", "Ag", "Ag", "Ag", "Ag", "Ag", "Ag"], "cell": [[12.3144, 0.0, 0.0], [0.0, 12.3144, 0.0], [0.0, 0.0, 12.3144]], "positions": [[0.0, 0.0, 0.0], [0.0, 2.0524, 2.0524], [2.0524, 0.0, 2.0524], [2.0524, 2.0524, 0.0], [0.0, 0.0, 4.1048], [0.0, 2.0524, 6.1572], [2.0524, 0.0, 6.1572], [2.0524, 2.0524, 4.1048], [0.0, 0.0, 8.2096], [0.0, 2.0524, 10.262], [2.0524, 0.0, 10.262], [2.0524, 2.0524, 8.2096], [0.0, 4.1048, 0.0], [0.0, 6.1572, 2.0524], [2.0524, 4.1048, 2.0524], [2.0524, 6.1572, 0.0], [0.0, 4.1048, 4.1048], [0.0, 6.1572, 6.1572], [2.0524, 4.1048, 6.1572], [2.0524, 6.1572, 4.1048], [0.0, 4.1048, 8.2096], [0.0, 6.1572, 10.262], [2.0524, 4.1048, 10.262], [2.0524, 6.1572, 8.2096], [0.0, 8.2096, 0.0], [0.0, 10.262, 2.0524], [2.0524, 8.2096, 2.0524], [2.0524, 10.262, 0.0], [0.0, 8.2096, 4.1048], [0.0, 10.262, 6.1572], [2.0524, 8.2096, 6.1572], [2.0524, 10.262, 4.1048], [0.0, 8.2096, 8.2096], [0.0, 10.262, 10.262], [2.0524, 8.2096, 10.262], [2.0524, 10.262, 8.2096], [4.1048, 0.0, 0.0], [4.1048, 2.0524, 2.0524], [6.1572, 0.0, 2.0524], [6.1572, 2.0524, 0.0], [4.1048, 0.0, 4.1048], [4.1048, 2.0524, 6.1572], [6.1572, 0.0, 6.1572], [6.1572, 2.0524, 4.1048], [4.1048, 0.0, 8.2096], [4.1048, 2.0524, 10.262], [6.1572, 0.0, 10.262], [6.1572, 2.0524, 8.2096], [4.1048, 4.1048, 0.0], [4.1048, 6.1572, 2.0524], [6.1572, 4.1048, 2.0524], [6.1572, 6.1572, 0.0], [4.1048, 4.1048, 4.1048], [4.1048, 6.1572, 6.1572], [6.1572, 4.1048, 6.1572], [6.1572, 6.1572, 4.1048], [4.1048, 4.1048, 8.2096], [4.1048, 6.1572, 10.262], [6.1572, 4.1048, 10.262], [6.1572, 6.1572, 8.2096], [4.1048, 8.2096, 0.0], [4.1048, 10.262, 2.0524], [6.1572, 8.2096, 2.0524], [6.1572, 10.262, 0.0], [4.1048, 8.2096, 4.1048], [4.1048, 10.262, 6.1572], [6.1572, 8.2096, 6.1572], [6.1572, 10.262, 4.1048], [4.1048, 8.2096, 8.2096], [4.1048, 10.262, 10.262], [6.1572, 8.2096, 10.262], [6.1572, 10.262, 8.2096], [8.2096, 0.0, 0.0], [8.2096, 2.0524, 2.0524], [10.262, 0.0, 2.0524], [10.262, 2.0524, 0.0], [8.2096, 0.0, 4.1048], [8.2096, 2.0524, 6.1572], [10.262, 0.0, 6.1572], [10.262, 2.0524, 4.1048], [8.2096, 0.0, 8.2096], [8.2096, 2.0524, 10.262], [10.262, 0.0, 10.262], [10.262, 2.0524, 8.2096], [8.2096, 4.1048, 0.0], [8.2096, 6.1572, 2.0524], [10.262, 4.1048, 2.0524], [10.262, 6.1572, 0.0], [8.2096, 4.1048, 4.1048], [8.2096, 6.1572, 6.1572], [10.262, 4.1048, 6.1572], [10.262, 6.1572, 4.1048], [8.2096, 4.1048, 8.2096], [8.2096, 6.1572, 10.262], [10.262, 4.1048, 10.262], [10.262, 6.1572, 8.2096], [8.2096, 8.2096, 0.0], [8.2096, 10.262, 2.0524], [10.262, 8.2096, 2.0524], [10.262, 10.262, 0.0], [8.2096, 8.2096, 4.1048], [8.2096, 10.262, 6.1572], [10.262, 8.2096, 6.1572], [10.262, 10.262, 4.1048], [8.2096, 8.2096, 8.2096], [8.2096, 10.262, 10.262], [10.262, 8.2096, 10.262], [10.262, 10.262, 8.2096]]}}, {"cell": "grain with one Sr", "site": "in place of one Ag, 12 neighbours at 3.04 Å and the next at 4.07", "energy_from_the_grain_eV": 0.0, "k_mesh": [6, 6, 6], "energy_eV": -817176.4649764098, "stress_GPa": [[-0.9629, -0.0, -0.0], [-0.0, -0.9629, -0.0], [-0.0, -0.0, -0.9629]], "total_site_moment_bohr_magnetons": 0.0, "start_made_by": "relaxation in the learned potential PET-OMat", "start_angstrom": {"symbols": ["Sr", "Ag", "Ag", "Ag", "Ag", "Ag", "Ag", "Ag", "Ag", "Ag", "Ag", "Ag", "Ag", "Ag", "Ag", "Ag", "Ag", "Ag", "Ag", "Ag", "Ag", "Ag", "Ag", "Ag", "Ag", "Ag", "Ag", "Ag", "Ag", "Ag", "Ag", "Ag", "Ag", "Ag", "Ag", "Ag", "Ag", "Ag", "Ag", "Ag", "Ag", "Ag", "Ag", "Ag", "Ag", "Ag", "Ag", "Ag", "Ag", "Ag", "Ag", "Ag", "Ag", "Ag", "Ag", "Ag", "Ag", "Ag", "Ag", "Ag", "Ag", "Ag", "Ag", "Ag", "Ag", "Ag", "Ag", "Ag", "Ag", "Ag", "Ag", "Ag", "Ag", "Ag", "Ag", "Ag", "Ag", "Ag", "Ag", "Ag", "Ag", "Ag", "Ag", "Ag", "Ag", "Ag", "Ag", "Ag", "Ag", "Ag", "Ag", "Ag", "Ag", "Ag", "Ag", "Ag", "Ag", "Ag", "Ag", "Ag", "Ag", "Ag", "Ag", "Ag", "Ag", "Ag", "Ag", "Ag"], "cell": [[12.3144, 0.0, 0.0], [0.0, 12.3144, 0.0], [0.0, 0.0, 12.3144]], "positions": [[0.001142, 0.002503, 0.005775], [0.001142, 2.152133, 2.155405], [2.150771, 0.002503, 2.155405], [2.150771, 2.152133, 0.005775], [0.001142, 0.002503, 4.080653], [0.001142, 2.047736, 6.162975], [2.046374, 0.002503, 6.162975], [2.066985, 2.068346, 4.133415], [0.001142, 0.002503, 8.245297], [0.001142, 2.152133, 10.170546], [2.150771, 0.002503, 10.170546], [2.066985, 2.068346, 8.192535], [0.001142, 4.077381, 0.005775], [0.001142, 6.159703, 2.051008], [2.066985, 4.130143, 2.071618], [2.046374, 6.159703, 0.005775], [0.001142, 4.148359, 4.151631], [0.001142, 6.159703, 6.162975], [2.0632, 4.112406, 6.162975], [2.0632, 6.159703, 4.115678], [0.001142, 4.148359, 8.174319], [0.001142, 6.159703, 10.274942], [2.066985, 4.130143, 10.254332], [2.0632, 6.159703, 8.210272], [0.001142, 8.242025, 0.005775], [0.001142, 10.167274, 2.155405], [2.066985, 8.189263, 2.071618], [2.150771, 10.167274, 0.005775], [0.001142, 8.171047, 4.151631], [0.001142, 10.27167, 6.162975], [2.0632, 8.207, 6.162975], [2.066985, 10.25106, 4.133415], [0.001142, 8.171047, 8.174319], [0.001142, 10.167274, 10.170546], [2.066985, 8.189263, 10.254332], [2.066985, 10.25106, 8.192535], [4.076019, 0.002503, 0.005775], [4.128781, 2.068346, 2.071618], [6.158342, 0.002503, 2.051008], [6.158342, 2.047736, 0.005775], [4.146998, 0.002503, 4.151631], [4.111045, 2.064561, 6.162975], [6.158342, 0.002503, 6.162975], [6.158342, 2.064561, 4.115678], [4.146998, 0.002503, 8.174319], [4.128781, 2.068346, 10.254332], [6.158342, 0.002503, 10.274942], [6.158342, 2.064561, 8.210272], [4.146998, 4.148359, 0.005775], [4.111045, 6.159703, 2.067833], [6.158342, 4.112406, 2.067833], [6.158342, 6.159703, 0.005775], [4.111138, 4.112499, 4.115771], [4.110954, 6.159703, 6.162975], [6.158342, 4.112315, 6.162975], [6.158342, 6.159703, 4.115587], [4.111138, 4.112499, 8.210179], [4.111045, 6.159703, 10.258117], [6.158342, 4.112406, 10.258117], [6.158342, 6.159703, 8.210363], [4.146998, 8.171047, 0.005775], [4.128781, 10.25106, 2.071618], [6.158342, 8.207, 2.067833], [6.158342, 10.27167, 0.005775], [4.111138, 8.206907, 4.115771], [4.111045, 10.254845, 6.162975], [6.158342, 8.207091, 6.162975], [6.158342, 10.254845, 4.115678], [4.111138, 8.206907, 8.210179], [4.128781, 10.25106, 10.254332], [6.158342, 8.207, 10.258117], [6.158342, 10.254845, 8.210272], [8.240664, 0.002503, 0.005775], [8.187902, 2.068346, 2.071618], [10.165912, 0.002503, 2.155405], [10.165912, 2.152133, 0.005775], [8.169685, 0.002503, 4.151631], [8.205638, 2.064561, 6.162975], [10.270309, 0.002503, 6.162975], [10.249698, 2.068346, 4.133415], [8.169685, 0.002503, 8.174319], [8.187902, 2.068346, 10.254332], [10.165912, 0.002503, 10.170546], [10.249698, 2.068346, 8.192535], [8.169685, 4.148359, 0.005775], [8.205638, 6.159703, 2.067833], [10.249698, 4.130143, 2.071618], [10.270309, 6.159703, 0.005775], [8.205546, 4.112499, 4.115771], [8.20573, 6.159703, 6.162975], [10.253484, 4.112406, 6.162975], [10.253484, 6.159703, 4.115678], [8.205546, 4.112499, 8.210179], [8.205638, 6.159703, 10.258117], [10.249698, 4.130143, 10.254332], [10.253484, 6.159703, 8.210272], [8.169685, 8.171047, 0.005775], [8.187902, 10.25106, 2.071618], [10.249698, 8.189263, 2.071618], [10.165912, 10.167274, 0.005775], [8.205546, 8.206907, 4.115771], [8.205638, 10.254845, 6.162975], [10.253484, 8.207, 6.162975], [10.249698, 10.25106, 4.133415], [8.205546, 8.206907, 8.210179], [8.187902, 10.25106, 10.254332], [10.249698, 8.189263, 10.254332], [10.249698, 10.25106, 8.192535]]}, "relaxed_by_dft_angstrom": {"symbols": ["Sr", "Ag", "Ag", "Ag", "Ag", "Ag", "Ag", "Ag", "Ag", "Ag", "Ag", "Ag", "Ag", "Ag", "Ag", "Ag", "Ag", "Ag", "Ag", "Ag", "Ag", "Ag", "Ag", "Ag", "Ag", "Ag", "Ag", "Ag", "Ag", "Ag", "Ag", "Ag", "Ag", "Ag", "Ag", "Ag", "Ag", "Ag", "Ag", "Ag", "Ag", "Ag", "Ag", "Ag", "Ag", "Ag", "Ag", "Ag", "Ag", "Ag", "Ag", "Ag", "Ag", "Ag", "Ag", "Ag", "Ag", "Ag", "Ag", "Ag", "Ag", "Ag", "Ag", "Ag", "Ag", "Ag", "Ag", "Ag", "Ag", "Ag", "Ag", "Ag", "Ag", "Ag", "Ag", "Ag", "Ag", "Ag", "Ag", "Ag", "Ag", "Ag", "Ag", "Ag", "Ag", "Ag", "Ag", "Ag", "Ag", "Ag", "Ag", "Ag", "Ag", "Ag", "Ag", "Ag", "Ag", "Ag", "Ag", "Ag", "Ag", "Ag", "Ag", "Ag", "Ag", "Ag", "Ag", "Ag"], "cell": [[12.3144, 0.0, 0.0], [0.0, 12.3144, 0.0], [0.0, 0.0, 12.3144]], "positions": [[0.001142, 0.002503, 0.005775], [0.001142, 2.152133, 2.155405], [2.150771, 0.002503, 2.155405], [2.150771, 2.152133, 0.005775], [0.001142, 0.002503, 4.080653], [0.001142, 2.047736, 6.162975], [2.046375, 0.002503, 6.162975], [2.066985, 2.068346, 4.133415], [0.001142, 0.002503, 8.245297], [0.001142, 2.152133, 10.170546], [2.150771, 0.002503, 10.170546], [2.066985, 2.068346, 8.192535], [0.001142, 4.077381, 0.005775], [0.001142, 6.159703, 2.051008], [2.066985, 4.130143, 2.071618], [2.046375, 6.159703, 0.005775], [0.001142, 4.148359, 4.151631], [0.001142, 6.159703, 6.162975], [2.0632, 4.112406, 6.162975], [2.0632, 6.159703, 4.115678], [0.001142, 4.148359, 8.174319], [0.001142, 6.159703, 10.274942], [2.066985, 4.130143, 10.254332], [2.0632, 6.159703, 8.210272], [0.001142, 8.242025, 0.005775], [0.001142, 10.167274, 2.155405], [2.066985, 8.189263, 2.071618], [2.150771, 10.167274, 0.005775], [0.001142, 8.171047, 4.151631], [0.001142, 10.27167, 6.162975], [2.0632, 8.207, 6.162975], [2.066985, 10.25106, 4.133415], [0.001142, 8.171047, 8.174319], [0.001142, 10.167274, 10.170546], [2.066985, 8.189263, 10.254332], [2.066985, 10.25106, 8.192535], [4.07602, 0.002503, 0.005775], [4.128782, 2.068346, 2.071618], [6.158342, 0.002503, 2.051008], [6.158342, 2.047736, 0.005775], [4.146998, 0.002503, 4.151631], [4.111045, 2.064561, 6.162975], [6.158342, 0.002503, 6.162975], [6.158342, 2.064561, 4.115678], [4.146998, 0.002503, 8.174319], [4.128782, 2.068346, 10.254332], [6.158342, 0.002503, 10.274942], [6.158342, 2.064561, 8.210272], [4.146998, 4.148359, 0.005775], [4.111045, 6.159703, 2.067833], [6.158342, 4.112406, 2.067833], [6.158342, 6.159703, 0.005775], [4.111138, 4.112499, 4.115771], [4.110954, 6.159703, 6.162975], [6.158342, 4.112315, 6.162975], [6.158342, 6.159703, 4.115587], [4.111138, 4.112499, 8.210179], [4.111045, 6.159703, 10.258117], [6.158342, 4.112406, 10.258117], [6.158342, 6.159703, 8.210363], [4.146998, 8.171047, 0.005775], [4.128782, 10.25106, 2.071618], [6.158342, 8.207, 2.067833], [6.158342, 10.27167, 0.005775], [4.111138, 8.206907, 4.115771], [4.111045, 10.254845, 6.162975], [6.158342, 8.207091, 6.162975], [6.158342, 10.254845, 4.115678], [4.111138, 8.206907, 8.210179], [4.128782, 10.25106, 10.254332], [6.158342, 8.207, 10.258117], [6.158342, 10.254845, 8.210272], [8.240664, 0.002503, 0.005775], [8.187902, 2.068346, 2.071618], [10.165912, 0.002503, 2.155405], [10.165912, 2.152133, 0.005775], [8.169686, 0.002503, 4.151631], [8.205639, 2.064561, 6.162975], [10.270309, 0.002503, 6.162975], [10.249699, 2.068346, 4.133415], [8.169686, 0.002503, 8.174319], [8.187902, 2.068346, 10.254332], [10.165912, 0.002503, 10.170546], [10.249699, 2.068346, 8.192535], [8.169686, 4.148359, 0.005775], [8.205639, 6.159703, 2.067833], [10.249699, 4.130143, 2.071618], [10.270309, 6.159703, 0.005775], [8.205546, 4.112499, 4.115771], [8.20573, 6.159703, 6.162975], [10.253484, 4.112406, 6.162975], [10.253484, 6.159703, 4.115678], [8.205546, 4.112499, 8.210179], [8.205639, 6.159703, 10.258117], [10.249699, 4.130143, 10.254332], [10.253484, 6.159703, 8.210272], [8.169686, 8.171047, 0.005775], [8.187902, 10.25106, 2.071618], [10.249699, 8.189263, 2.071618], [10.165912, 10.167274, 0.005775], [8.205546, 8.206907, 4.115771], [8.205639, 10.254845, 6.162975], [10.253484, 8.207, 6.162975], [10.249699, 10.25106, 4.133415], [8.205546, 8.206907, 8.210179], [8.187902, 10.25106, 10.254332], [10.249699, 8.189263, 10.254332], [10.249699, 10.25106, 8.192535]]}}, {"cell": "close-packed stack, pure, with no fault", "dft_version": "0.2.0", "k_mesh": [15, 15, 5], "energy_eV": -182494.56517566176, "stress_GPa": [[0.1023, 0.0, 0.0], [0.0, 0.1023, 0.0], [0.0, 0.0, -0.0302]], "total_site_moment_bohr_magnetons": 0.0, "start_made_by": "the ideal lattice", "start_angstrom": {"symbols": ["Ag", "Ag", "Ag", "Ag", "Ag", "Ag", "Ag", "Ag", "Ag", "Ag", "Ag", "Ag", "Ag", "Ag", "Ag", "Ag", "Ag", "Ag", "Ag", "Ag", "Ag", "Ag", "Ag", "Ag"], "cell": [[5.805347, -0.0, 0.0], [2.902673, 5.027578, 0.0], [0.0, 0.0, 14.220137]], "positions": [[0.0, 0.0, 0.0], [1.451337, 2.513789, 0.0], [2.902673, -0.0, 0.0], [4.35401, 2.513789, 0.0], [1.451337, 0.83793, 2.370023], [2.902673, 3.351718, 2.370023], [4.35401, 0.83793, 2.370023], [5.805347, 3.351718, 2.370023], [2.902673, 1.675859, 4.740046], [4.35401, 4.189648, 4.740046], [5.805347, 1.675859, 4.740046], [7.256683, 4.189648, 4.740046], [4.35401, 2.513789, 7.110069], [2.902673, 0.0, 7.110069], [1.451337, 2.513789, 7.110069], [-0.0, 0.0, 7.110069], [5.805347, 3.351718, 9.480091], [4.35401, 0.83793, 9.480091], [2.902673, 3.351718, 9.480091], [1.451337, 0.83793, 9.480091], [7.256683, 4.189648, 11.850114], [5.805347, 1.675859, 11.850114], [4.35401, 4.189648, 11.850114], [2.902673, 1.675859, 11.850114]]}, "relaxed_by_dft_angstrom": {"symbols": ["Ag", "Ag", "Ag", "Ag", "Ag", "Ag", "Ag", "Ag", "Ag", "Ag", "Ag", "Ag", "Ag", "Ag", "Ag", "Ag", "Ag", "Ag", "Ag", "Ag", "Ag", "Ag", "Ag", "Ag"], "cell": [[5.805347, 0.0, 0.0], [2.902673, 5.027578, 0.0], [0.0, 0.0, 14.220137]], "positions": [[-0.0, -0.0, 0.0], [1.451336, 2.513789, 0.0], [2.902674, -0.0, 0.0], [4.35401, 2.513789, 0.0], [1.451337, 0.837929, 2.370023], [2.902673, 3.351718, 2.370023], [4.35401, 0.837929, 2.370023], [5.805347, 3.351718, 2.370023], [2.902673, 1.675859, 4.740046], [4.35401, 4.189648, 4.740046], [5.805347, 1.675859, 4.740046], [7.256683, 4.189648, 4.740046], [4.35401, 2.513789, 7.110069], [2.902674, -0.0, 7.110069], [1.451336, 2.513789, 7.110069], [-0.0, -0.0, 7.110069], [5.805347, 3.351718, 9.480091], [4.35401, 0.837929, 9.480091], [2.902673, 3.351718, 9.480091], [1.451337, 0.837929, 9.480091], [7.256683, 4.189648, 11.850114], [5.805347, 1.675859, 11.850114], [4.35401, 4.189648, 11.850114], [2.902673, 1.675859, 11.850114]]}}, {"cell": "close-packed stack, pure, with a fault", "dft_version": "0.2.0", "k_mesh": [15, 15, 5], "energy_eV": -182494.53199913597, "stress_GPa": [[0.1084, -0.0008, 0.0215], [-0.0008, 0.1075, -0.0124], [0.0215, -0.0124, -0.2204]], "total_site_moment_bohr_magnetons": 0.0, "start_made_by": "the ideal lattice", "start_angstrom": {"symbols": ["Ag", "Ag", "Ag", "Ag", "Ag", "Ag", "Ag", "Ag", "Ag", "Ag", "Ag", "Ag", "Ag", "Ag", "Ag", "Ag", "Ag", "Ag", "Ag", "Ag", "Ag", "Ag", "Ag", "Ag"], "cell": [[5.805347, -0.0, 0.0], [2.902673, 5.027578, 0.0], [-1.451337, 0.83793, 14.220137]], "positions": [[0.0, 0.0, 0.0], [1.451337, 2.513789, 0.0], [2.902673, -0.0, 0.0], [4.35401, 2.513789, 0.0], [1.451337, 0.83793, 2.370023], [2.902673, 3.351718, 2.370023], [4.35401, 0.83793, 2.370023], [5.805347, 3.351718, 2.370023], [2.902673, 1.675859, 4.740046], [4.35401, 4.189648, 4.740046], [5.805347, 1.675859, 4.740046], [7.256683, 4.189648, 4.740046], [4.35401, 2.513789, 7.110069], [5.805347, 5.027578, 7.110069], [1.451337, 2.513789, 7.110069], [2.902673, 5.027578, 7.110069], [5.805347, 3.351718, 9.480091], [4.35401, 0.83793, 9.480091], [2.902673, 3.351718, 9.480091], [1.451337, 0.83793, 9.480091], [1.451337, 4.189648, 11.850114], [0.0, 1.675859, 11.850114], [4.35401, 4.189648, 11.850114], [2.902673, 1.675859, 11.850114]]}, "relaxed_by_dft_angstrom": {"symbols": ["Ag", "Ag", "Ag", "Ag", "Ag", "Ag", "Ag", "Ag", "Ag", "Ag", "Ag", "Ag", "Ag", "Ag", "Ag", "Ag", "Ag", "Ag", "Ag", "Ag", "Ag", "Ag", "Ag", "Ag"], "cell": [[5.805347, 0.0, 0.0], [2.902673, 5.027578, 0.0], [-1.451337, 0.83793, 14.220137]], "positions": [[-0.00011, 6.3e-05, 0.003446], [1.451227, 2.513852, 0.003446], [2.902564, 6.3e-05, 0.003446], [4.3539, 2.513852, 0.003446], [1.451288, 0.837958, 2.375123], [2.902624, 3.351747, 2.375123], [4.353961, 0.837958, 2.375123], [5.805298, 3.351747, 2.375123], [2.902654, 1.67587, 4.741737], [4.353991, 4.189659, 4.741737], [5.805328, 1.67587, 4.741737], [7.256664, 4.189659, 4.741737], [4.354029, 2.513778, 7.108378], [5.805366, 5.027567, 7.108378], [1.451356, 2.513778, 7.108378], [2.902692, 5.027567, 7.108378], [5.805396, 3.35169, 9.474992], [4.354059, 0.837901, 9.474992], [2.902722, 3.35169, 9.474992], [1.451386, 0.837901, 9.474992], [1.451446, 4.189585, 11.846668], [0.00011, 1.675796, 11.846668], [4.35412, 4.189585, 11.846668], [2.902783, 1.675796, 11.846668]]}}, {"cell": "close-packed stack, one Sr, with no fault", "k_mesh": [15, 15, 5], "energy_eV": -178445.34500164233, "stress_GPa": [[0.2232, 0.0, -0.0], [0.0, 0.2232, -0.0], [-0.0, -0.0, 0.0891]], "total_site_moment_bohr_magnetons": 0.0, "start_made_by": "the ideal lattice", "start_angstrom": {"symbols": ["Sr", "Ag", "Ag", "Ag", "Ag", "Ag", "Ag", "Ag", "Ag", "Ag", "Ag", "Ag", "Ag", "Ag", "Ag", "Ag", "Ag", "Ag", "Ag", "Ag", "Ag", "Ag", "Ag", "Ag"], "cell": [[5.888785, -0.0, -0.0], [2.944393, 5.099838, -0.0], [0.0, -0.0, 14.424519]], "positions": [[0.0, 0.0, 0.0], [1.472196, 2.549919, -0.0], [2.944393, -0.0, -0.0], [4.416589, 2.549919, -0.0], [1.472196, 0.849973, 2.404087], [2.944393, 3.399892, 2.404087], [4.416589, 0.849973, 2.404087], [5.888785, 3.399892, 2.404087], [2.944393, 1.699946, 4.808173], [4.416589, 4.249865, 4.808173], [5.888785, 1.699946, 4.808173], [7.360982, 4.249865, 4.808173], [4.416589, 2.549919, 7.21226], [2.944393, -0.0, 7.21226], [1.472196, 2.549919, 7.21226], [0.0, -0.0, 7.21226], [5.888785, 3.399892, 9.616346], [4.416589, 0.849973, 9.616346], [2.944393, 3.399892, 9.616346], [1.472196, 0.849973, 9.616346], [7.360982, 4.249865, 12.020433], [5.888785, 1.699946, 12.020433], [4.416589, 4.249865, 12.020433], [2.944393, 1.699946, 12.020433]]}, "relaxed_by_dft_angstrom": {"symbols": ["Sr", "Ag", "Ag", "Ag", "Ag", "Ag", "Ag", "Ag", "Ag", "Ag", "Ag", "Ag", "Ag", "Ag", "Ag", "Ag", "Ag", "Ag", "Ag", "Ag", "Ag", "Ag", "Ag", "Ag"], "cell": [[5.888785, 0.0, 0.0], [2.944393, 5.099838, 0.0], [0.0, 0.0, 14.424519]], "positions": [[-0.0, -0.0, 0.0], [1.472196, 2.549919, 0.0], [2.944392, -0.0, 0.0], [4.416589, 2.549919, 0.0], [1.509823, 0.871697, 2.563229], [2.944393, 3.356445, 2.563229], [4.378963, 0.871697, 2.563229], [5.888785, 3.399892, 2.372726], [2.944393, 1.699946, 4.929141], [4.429106, 4.242639, 4.850456], [5.888785, 1.714399, 4.850456], [7.348465, 4.242639, 4.850456], [4.416589, 2.549919, 7.21226], [2.944392, -0.0, 7.21226], [1.472196, 2.549919, 7.21226], [-0.0, -0.0, 7.21226], [5.888785, 3.399892, 9.495378], [4.404072, 0.857199, 9.574063], [2.944393, 3.385439, 9.574063], [1.484713, 0.857199, 9.574063], [7.323355, 4.228141, 11.86129], [5.888785, 1.743393, 11.86129], [4.454215, 4.228141, 11.86129], [2.944393, 1.699946, 12.051794]]}}, {"cell": "close-packed stack, one Sr in layer 1 from a fault", "k_mesh": [15, 15, 5], "energy_eV": -178445.3451901964, "stress_GPa": [[0.1811, 0.036, 0.0271], [0.036, 0.2227, -0.0157], [0.0271, -0.0157, 0.1467]], "total_site_moment_bohr_magnetons": 0.0, "start_made_by": "the ideal lattice", "start_angstrom": {"symbols": ["Sr", "Ag", "Ag", "Ag", "Ag", "Ag", "Ag", "Ag", "Ag", "Ag", "Ag", "Ag", "Ag", "Ag", "Ag", "Ag", "Ag", "Ag", "Ag", "Ag", "Ag", "Ag", "Ag", "Ag"], "cell": [[5.888785, -0.0, -0.0], [2.944393, 5.099838, -0.0], [-1.472196, 0.849973, 14.424519]], "positions": [[0.0, 0.0, 0.0], [1.472196, 2.549919, -0.0], [2.944393, -0.0, -0.0], [4.416589, 2.549919, -0.0], [1.472196, 0.849973, 2.404087], [2.944393, 3.399892, 2.404087], [4.416589, 0.849973, 2.404087], [5.888785, 3.399892, 2.404087], [2.944393, 1.699946, 4.808173], [4.416589, 4.249865, 4.808173], [5.888785, 1.699946, 4.808173], [7.360982, 4.249865, 4.808173], [4.416589, 2.549919, 7.21226], [5.888785, 5.099838, 7.21226], [1.472196, 2.549919, 7.21226], [2.944393, 5.099838, 7.21226], [5.888785, 3.399892, 9.616346], [4.416589, 0.849973, 9.616346], [2.944393, 3.399892, 9.616346], [1.472196, 0.849973, 9.616346], [1.472196, 4.249865, 12.020433], [0.0, 1.699946, 12.020433], [4.416589, 4.249865, 12.020433], [2.944393, 1.699946, 12.020433]]}, "relaxed_by_dft_angstrom": {"symbols": ["Sr", "Ag", "Ag", "Ag", "Ag", "Ag", "Ag", "Ag", "Ag", "Ag", "Ag", "Ag", "Ag", "Ag", "Ag", "Ag", "Ag", "Ag", "Ag", "Ag", "Ag", "Ag", "Ag", "Ag"], "cell": [[5.888785, 0.0, 0.0], [2.944393, 5.099838, 0.0], [-1.472196, 0.849973, 14.424519]], "positions": [[-0.005668, 0.003272, 0.002364], [1.494858, 2.536835, -0.002712], [2.940085, 0.027135, 0.001803], [4.390936, 2.540081, 0.001803], [1.513358, 0.870355, 2.563964], [2.947322, 3.354054, 2.563964], [4.379719, 0.87126, 2.570118], [5.891194, 3.398501, 2.359213], [2.942523, 1.701025, 4.941112], [4.431206, 4.241426, 4.848272], [5.891466, 1.71741, 4.845423], [7.347197, 4.238811, 4.845423], [4.427253, 2.551183, 7.216], [5.893022, 5.08997, 7.216], [1.462572, 2.555475, 7.22588], [2.940782, 5.101923, 7.192457], [5.869976, 3.410752, 9.557698], [4.416669, 0.849927, 9.568384], [2.96069, 3.411193, 9.542349], [1.470558, 0.830208, 9.542349], [1.475225, 4.207176, 11.865292], [0.038484, 1.718668, 11.865292], [4.417216, 4.249503, 12.050064], [2.906351, 1.721909, 11.862682]]}}, {"cell": "close-packed stack, one Sr in layer 2 from a fault", "k_mesh": [15, 15, 5], "energy_eV": -178445.32162597022, "stress_GPa": [[0.1816, 0.0334, 0.0259], [0.0334, 0.2202, -0.015], [0.0259, -0.015, 0.0608]], "total_site_moment_bohr_magnetons": 0.0, "start_made_by": "the ideal lattice", "start_angstrom": {"symbols": ["Ag", "Ag", "Ag", "Ag", "Sr", "Ag", "Ag", "Ag", "Ag", "Ag", "Ag", "Ag", "Ag", "Ag", "Ag", "Ag", "Ag", "Ag", "Ag", "Ag", "Ag", "Ag", "Ag", "Ag"], "cell": [[5.888785, -0.0, -0.0], [2.944393, 5.099838, -0.0], [-1.472196, 0.849973, 14.424519]], "positions": [[0.0, 0.0, 0.0], [1.472196, 2.549919, -0.0], [2.944393, -0.0, -0.0], [4.416589, 2.549919, -0.0], [1.472196, 0.849973, 2.404087], [2.944393, 3.399892, 2.404087], [4.416589, 0.849973, 2.404087], [5.888785, 3.399892, 2.404087], [2.944393, 1.699946, 4.808173], [4.416589, 4.249865, 4.808173], [5.888785, 1.699946, 4.808173], [7.360982, 4.249865, 4.808173], [4.416589, 2.549919, 7.21226], [5.888785, 5.099838, 7.21226], [1.472196, 2.549919, 7.21226], [2.944393, 5.099838, 7.21226], [5.888785, 3.399892, 9.616346], [4.416589, 0.849973, 9.616346], [2.944393, 3.399892, 9.616346], [1.472196, 0.849973, 9.616346], [1.472196, 4.249865, 12.020433], [0.0, 1.699946, 12.020433], [4.416589, 4.249865, 12.020433], [2.944393, 1.699946, 12.020433]]}, "relaxed_by_dft_angstrom": {"symbols": ["Ag", "Ag", "Ag", "Ag", "Sr", "Ag", "Ag", "Ag", "Ag", "Ag", "Ag", "Ag", "Ag", "Ag", "Ag", "Ag", "Ag", "Ag", "Ag", "Ag", "Ag", "Ag", "Ag", "Ag"], "cell": [[5.888785, 0.0, 0.0], [2.944393, 5.099838, 0.0], [-1.472196, 0.849973, 14.424519]], "positions": [[-0.042485, -0.018407, -0.147132], [1.466895, 2.595916, -0.147132], [2.978618, -0.01976, -0.154734], [4.413997, 2.551415, 0.020989], [1.474983, 0.848364, 2.409559], [2.946795, 3.398505, 2.407426], [4.418698, 0.8512, 2.404882], [5.888777, 3.397452, 2.404882], [2.986572, 1.719637, 4.968021], [4.420626, 4.203491, 4.968021], [5.851512, 1.721466, 4.967192], [7.361756, 4.249418, 4.776472], [4.418224, 2.548975, 7.340325], [5.901044, 5.09276, 7.259107], [1.472335, 2.565084, 7.245871], [2.931329, 5.092136, 7.245871], [5.898266, 3.400569, 9.62203], [4.420743, 0.841424, 9.62203], [2.934225, 3.405762, 9.605136], [1.467279, 0.852812, 9.600766], [1.489601, 4.239816, 11.959744], [-0.000972, 1.700507, 11.975351], [4.400485, 4.241379, 11.94526], [2.94369, 1.718136, 11.94526]]}}, {"cell": "close-packed stack, one Sr in layer 3 from a fault", "k_mesh": [15, 15, 5], "energy_eV": -178445.3123160136, "stress_GPa": [[0.1889, 0.0282, 0.0187], [0.0282, 0.2214, -0.0108], [0.0187, -0.0108, -0.0053]], "total_site_moment_bohr_magnetons": 0.0, "start_made_by": "the ideal lattice", "start_angstrom": {"symbols": ["Ag", "Ag", "Ag", "Ag", "Ag", "Ag", "Ag", "Ag", "Sr", "Ag", "Ag", "Ag", "Ag", "Ag", "Ag", "Ag", "Ag", "Ag", "Ag", "Ag", "Ag", "Ag", "Ag", "Ag"], "cell": [[5.888785, -0.0, -0.0], [2.944393, 5.099838, -0.0], [-1.472196, 0.849973, 14.424519]], "positions": [[0.0, 0.0, 0.0], [1.472196, 2.549919, -0.0], [2.944393, -0.0, -0.0], [4.416589, 2.549919, -0.0], [1.472196, 0.849973, 2.404087], [2.944393, 3.399892, 2.404087], [4.416589, 0.849973, 2.404087], [5.888785, 3.399892, 2.404087], [2.944393, 1.699946, 4.808173], [4.416589, 4.249865, 4.808173], [5.888785, 1.699946, 4.808173], [7.360982, 4.249865, 4.808173], [4.416589, 2.549919, 7.21226], [5.888785, 5.099838, 7.21226], [1.472196, 2.549919, 7.21226], [2.944393, 5.099838, 7.21226], [5.888785, 3.399892, 9.616346], [4.416589, 0.849973, 9.616346], [2.944393, 3.399892, 9.616346], [1.472196, 0.849973, 9.616346], [1.472196, 4.249865, 12.020433], [0.0, 1.699946, 12.020433], [4.416589, 4.249865, 12.020433], [2.944393, 1.699946, 12.020433]]}, "relaxed_by_dft_angstrom": {"symbols": ["Ag", "Ag", "Ag", "Ag", "Ag", "Ag", "Ag", "Ag", "Sr", "Ag", "Ag", "Ag", "Ag", "Ag", "Ag", "Ag", "Ag", "Ag", "Ag", "Ag", "Ag", "Ag", "Ag", "Ag"], "cell": [[5.888785, 0.0, 0.0], [2.944393, 5.099838, 0.0], [-1.472196, 0.849973, 14.424519]], "positions": [[-0.003767, 0.002175, -0.124302], [1.461741, 2.555955, -0.040309], [2.943896, -0.011562, -0.033369], [4.426354, 2.55613, -0.033369], [1.430253, 0.829448, 2.252608], [2.941196, 3.446479, 2.252608], [4.453557, 0.828629, 2.252096], [5.888207, 3.400226, 2.438675], [2.942425, 1.701082, 4.810145], [4.415688, 4.250385, 4.808326], [5.88713, 1.700475, 4.810588], [7.359696, 4.251034, 4.810588], [4.457603, 2.570407, 7.367], [5.891549, 5.054075, 7.367], [1.434632, 2.571607, 7.370337], [2.945231, 5.099354, 7.180691], [5.886596, 3.401156, 9.739474], [4.42963, 0.842444, 9.655042], [2.947481, 3.415618, 9.647749], [1.460121, 0.839435, 9.647749], [1.48383, 4.241352, 12.016996], [0.013189, 1.694128, 12.016996], [4.410294, 4.253499, 12.033265], [2.936462, 1.704525, 11.998614]]}}], "run_times": ["r²SCAN equation of state in the DFT code (1 atoms): 14 s on 16 vCPUs (Intel Xeon).", "vibrations with the learned potential PET-OMat (108 atoms): 63 s on 16 vCPUs (Intel Xeon).", "search for sites, and vibrations, with the learned potential PET-OMat (108 atoms): 140 s on 16 vCPUs (Intel Xeon).", "r²SCAN relaxation, 4 runs (24 to 108 atoms): 33 to 497 s each on 16 vCPUs (AMD EPYC, Intel Xeon).", "r²SCAN relaxation, 4 runs (24 atoms): 87 to 528 s each on 60 vCPUs (AMD EPYC).", "search for states of lower symmetry with the learned potential PET-OMat (24 atoms): 26 s on 16 vCPUs (AMD EPYC)."]}